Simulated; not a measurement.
{"formula": "Ba6ZrO8", "space_group": "Fm-3m", "property": "surface energy and band edges", "of": {"face": "(1 1 1)", "termination": "half a plane of Ba, with O at 1.55 Å beneath it as cut"}, "method": {"name": "r²SCAN on a slab, with HSE06 for the band edges that are marked so", "program": "dft", "known_error": "In our tests on ten faces, ionisation energies were on average 0.4 eV off in HSE06 and 0.8 in r²SCAN, and up to 1.1 and 1.7 too low (MgO), and seven faces' affinities 0.3 and 0.4 eV off on average, and up to 0.9 and 1.2; the surface energy is untested."}, "notes": ["The cut leaves half of one plane on each side, and a face that ends in a whole plane can have very different values.", "The cut breaks 17.9 Ba–O (2.69 to 2.75 Å) bonds per nm², for the two new faces together.", "The slab is bare and stoichiometric. A learned potential (PET-OMat) chose its cut and starting positions, from which r²SCAN relaxed it, with its middle held. A reconstruction may have been missed.", "The remaining notes are on the crystal's structure and ground state.", "The gap in r²SCAN is typically 20 to 30% too narrow, by our tests."], "values": {"surface_energy_J_per_m2": 0.7, "ionisation_energy_eV": 2.11, "electron_affinity_eV": -0.92, "ionisation_energy_hse06_eV": 2.62, "electron_affinity_hse06_eV": -1.38, "tensile_surface_stress_averaged_over_directions_N_per_m": 0.2, "outer_atoms_move_out_from_slab_middle_A": {"Ba": -0.27}}, "structure": {"cell": {"a": 10.775}, "sites": [["Ba", "24d", 0, 0.25, 0.25], ["Zr", "4a", 0, 0, 0], ["O", "8c", 0.25, 0.25, 0.25], ["O", "24e", 0.2005, 0, 0]], "relaxed_in": "r²SCAN", "starting_structure": "a calculated one from the Materials Project", "slab": {"atoms": 90, "thickness_A": 18.7, "surface_cell": {"a": 7.62, "b": 13.2, "gamma": 90.0}}}, "ground_state": {"method": "r²SCAN", "program": "dft", "energy_above_hull_meV_per_atom": 57, "magnetic_order": "none"}, "notes_on_the_results": {"notes": ["The slab's lowest empty level lies 1.5 eV below the crystal's conduction band. It isn't counted as a state of the face, since it is bound by under 0.7 eV, if at all, and so probably spreads into the vacuum."]}, "run_times": {"this_property": ["The learned potential PET-OMat, first guess at the structure, which DFT may not use (15 atoms): 12 s on 4 vCPUs (Intel Xeon).", "The learned potential PET-OMat, screening and relaxations of candidate slabs, 3 runs (at most 128 atoms): from 68 s (1 face) to 3.0 min (9 faces) on 16 vCPUs, summing to 5.9 min.", "r²SCAN single point, 7 runs: from 19 s (15 atoms, 42 k-points) to 80 s (45 atoms, 6 k-points, cell with vacuum) on 4 vCPUs, summing to 5.8 min.", "r²SCAN single point, 3 runs (6 k-points, cell with vacuum): from 28 s (60 atoms) to 50 s (90 atoms) on 16 vCPUs (AMD EPYC), summing to 1.8 min.", "r²SCAN single point, 3 runs: from 11 s (15 atoms, 45 k-points) to 26 s (30 atoms, 24 k-points) on 4 vCPUs (Intel Xeon 6975P-C), summing to 53 s.", "r²SCAN relaxation in a fixed cell (30 atoms, 9 k-points, cell with vacuum, 6 steps): 43 s on 4 vCPUs (Intel Xeon 6975P-C).", "r²SCAN relaxation in a fixed cell, 5 runs (cell with vacuum): from 24 s (45 atoms, 9 k-points, 7 steps) to 93 s (90 atoms, 6 k-points, 7 steps) on 16 vCPUs (AMD EPYC), summing to 4.1 min.", "r²SCAN single point with band energies, 3 runs (cell with vacuum): from 26 s (45 atoms, 9 k-points, bands at 10 k-points) to 2.0 min (90 atoms, 6 k-points, bands at 14 k-points) on 16 vCPUs (AMD EPYC), summing to 3.9 min.", "r²SCAN single point with band energies, 2 runs (15 atoms, bands at 1 k-point): 7 s (16 k-points) and 8 s (3×3×3 k-mesh) on 4 vCPUs (AMD EPYC).", "HSE06 single point (15 atoms, 16 k-points): 9 s on 16 vCPUs (AMD EPYC).", "HSE06 single point, 3 runs (cell with vacuum): from 25 s (30 atoms, 4 k-points) to 73 s (45 atoms, 4 k-points) on 16 vCPUs (AMD EPYC), summing to 2.7 min.", "Together these used 5.5 vCPU-hours.", "These runs were for 3 cuts of its faces together."]}}